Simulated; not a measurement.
{"formula": "Au4In2SnSb", "space_group": "Fmmm", "property": "Mössbauer parameters", "of": {"nucleus": "119Sn"}, "method": {"name": "r²SCAN", "program": "dft", "known_error": "In our tests its isomer shifts missed 27 measured ones by 0.12 mm/s on average, and its splittings were typically a quarter off, and too large for tin(II)."}, "notes": ["The parameters are for atoms at rest. Velocities are for the γ ray of 23.87 keV. The splitting has the sign of eQVzz, for the excited level's tabulated quadrupole moment Q of −132 mb (Stone, IAEA, INDC(NDS)-0833, 2021).", "The isomer shift is against CaSnO₃ or SnO₂, from the density at the nucleus by a straight line that is fitted to the measured shifts of 27 sites. How well it ranks similar crystals hasn't been tested.", "Spin–orbit coupling is left out, which can move the gradients at and beside Au, In, Sn and Sb. In our tests it moved some heavy elements' by next to nothing, and Bi's in Bi₂Se₃ by over half."], "values": {"sites": {"Sn": {"isomer_shift_mm_per_s": 2.33, "quadrupole_splitting_mm_per_s": -0.48, "Vzz_1e21_V_per_m2": 5.56, "asymmetry": 0.55, "Vzz_axis": "along a"}}}, "structure": {"cell": {"a": 7.723, "b": 8.337, "c": 11.41}, "sites": [["Au", "8e", 0.25, 0.25, 0], ["Au", "8i", 0, 0, 0.2473], ["In", "8f", 0.25, 0.25, 0.25], ["Sn", "4a", 0, 0, 0], ["Sb", "4b", 0, 0, 0.5]], "relaxed_in": "r²SCAN", "starting_structure": "a calculated one from the Alexandria database"}, "ground_state": {"method": "r²SCAN", "program": "dft", "energy_above_hull_meV_per_atom": 50, "magnetic_order": "none"}, "notes_on_the_results": {"notes": ["By Löwdin's projections, Sn's valence shell holds 1.69 s and 2.55 p electrons, of which the p orbital along the axis of Vzz holds 0.80 electrons, and the two across it 0.88 each on average. These counts move charge from anions to cations, so they compare only between sites with like neighbours, and to about 0.03 electron. In our tests an imbalance of under 0.2 electron followed the gradient poorly. In a few test crystals an s electron was worth about +3.6 mm/s of shift, and a p electron −0.4."]}, "run_times": {"this_property": ["r²SCAN single point with electric field gradients, 2 runs (8 atoms): 13 s (1,152 k-points) and 22 s (2,304 k-points) on 16 vCPUs (AMD EPYC).", "r²SCAN single point (8 atoms, 576 k-points): 42 s on 4 vCPUs (AMD EPYC).", "Together these used 12 vCPU-minutes."]}}